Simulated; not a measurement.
{"formula": "Sr2TiO4", "space_group": "I4/mmm", "property": "the electronic and static permittivities, Born charges and optical vibrations at Γ", "method": {"name": "the dielectric response, starting from the crystal as relaxed in BLYP", "program": "our DFT code", "run_in": "BLYP", "as_run": ["Our DFT code calculated the response to a field and the vibrations at Γ by perturbation theory in BLYP, for the relaxed crystal."], "by_quantity": ["birefringence: BLYP, of the electrons alone, at long wavelengths; in size", "refractive index: BLYP, of the electrons alone, at long wavelengths"], "in_general": "Perturbation theory gives the electronic permittivity and, except in most magnets, the Born charges. Where it can't take the ground state's functional, another stands in. Harmonic vibrations give the ions' part. Against measurements, r²SCAN's electronic permittivity was typically 5% off (HSE06's 2%), at worst 31% high or 66% low, and the top frequency 3%. Across 120 crystals, r²SCAN's static permittivity was typically 4% off below 20, and 21% above. Our DFT code gives the electrons' response and force constants. A repeat uses VASP. Our own scripts take slopes where runs give only forces or Berry phases, impose symmetry and sum rules, find the modes, and apply Gonze and Lee's formulas."}, "notes": ["Our DFT code calculated the response to a field and the vibrations at Γ by perturbation theory in BLYP, for the relaxed crystal."], "caution": "Some of these results are doubtful; see the notes after them.", "values": {"electronic_permittivity": 4.9, "static_permittivity": null, "refractive_index": 2.213, "birefringence": 0.076, "lowest_optical_vibration_at_Γ_in_cm⁻¹": -11, "highest_vibration_at_Γ_without_the_longitudinal_shift_in_cm⁻¹": 524, "highest_vibration_at_Γ_with_the_longitudinal_shift_in_cm⁻¹": 665}, "structure": {"cell": {"a": 3.956, "c": 12.779}, "sites": [["Sr", "4e", 0, 0, 0.3543], ["Ti", "2a", 0, 0, 0], ["O", "4c", 0, 0.5, 0], ["O", "4e", 0, 0, 0.158]], "relaxed_in": "BLYP", "starting_structure": "a measured one from the Crystallography Open Database"}, "notes_on_the_results": {"notes": ["Electronic permittivity ε∞, with the ions held: 5.01 in the plane of a and b and 4.67 along c, with a mean of 4.90. Well below the gap and above the vibrations, the mean gives a refractive index of 2.213, and the birefringence is 0.076, with the lower index for a field along c.", "Born charges in e, as means over directions: Sr +2.49, Ti +6.39 (principal values +5.09, +7.04 and +7.04), O1 −3.04 (principal values −5.59, −2.03 and −1.49), O2 −2.64 (principal values −3.76, −2.08 and −2.08).", "The static permittivity is too unsure to count as a result. A polar vibration, at 11i cm⁻¹, is too near zero to tell whether the crystal would distort, since for such a vibration a real frequency under 50 cm⁻¹ can't be told from an imaginary one. From the electrons and the real vibrations alone, the static permittivity would be 7.67 in the plane of a and b and 22.9 along c, with a mean of 12.8.", "Optical vibrations at Γ, without the longitudinal shift, in cm⁻¹: 11i* (×2), 103 (×2), 151* (×2), 190, 191*, 218* (×2), 264 (×2), 291, 306*, 468*, 500* (×2), 524. Those marked * are infrared-active. The lowest one's kinetic energy is 70% O and 25% Ti, and the highest one's 99% O. With the field that a long polar wave brings, the highest frequency in any direction is 665 cm⁻¹, and that vibration's kinetic energy is 81% O and 16% Ti.", "By site, the lowest vibration's kinetic energy is 39% O2, 31% O1 and 25% Ti."], "on_the_method": {"caveats": ["The static permittivity is too unsure to count as a result. A polar vibration, at 11i cm⁻¹, is too near zero to tell whether the crystal would distort, since for such a vibration a real frequency under 50 cm⁻¹ can't be told from an imaginary one."]}}, "run_times": {"this_calculation": ["Our DFT code, BLYP DFPT Γ-point phonons, permittivity and Born charges with their ground state (7 atoms, 147 k-points, 256-point k-mesh for the field's response in a reduced basis): 4.0 min on 4 vCPUs (Intel Xeon)."]}}